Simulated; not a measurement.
{"formula": "Sr4BiAsO", "space_group": "I4mm", "property": "relaxed structure and formation energy", "method": {"name": "r²SCAN+rVV10", "program": "dft", "known_error": "On compounds with a large volume per atom in our tests, it missed measured formation enthalpies by 0.06 eV per atom and volumes by 1.7% on average. Its competing phases and elements may have used any of our builds. Put on one zero, their energies agreed within 0.13 meV per atom in nine of ten, but about one magnetic run in fifty ended in another state."}, "notes": ["A learned potential took the relaxation's first steps, and DFT finished it. No distortion of lower symmetry was looked for, except any that an order of spins or orbitals brings, so the crystal may be unstable against one.", "The values with spin–orbit coupling rest on a further run, with no atom moved. All the others leave it out.", "The hull is built from a list of measured and predicted phases of these elements, in the same method. Most of those were relaxed by a learned potential and then loosely by DFT, which in a few left the potential's cell as it was.", "Without spin–orbit coupling, which lowers free atoms of Tl, Pb, Bi and Po, the cohesive energy is too high.", "A label such as Sr1 counts that element's sites, in the structure's order.", "Our list of phases has no other structure of this formula, so none was compared.", "Without spin–orbit coupling, the gap in r²SCAN+rVV10 of a compound of Pb, Bi or Po can be far wider than the real one, as it is in PbTe and Bi₂Te₃.", "With spin–orbit coupling a gap in r²SCAN+rVV10 is usually too narrow, so it needn't be nearer the real one than the gap without."], "structure": {"cell": {"a": 4.888, "c": 17.271}, "sites": [["Sr", "2a", 0, 0, 0], ["Sr", "2a", 0, 0, 0.3514], ["Sr", "4b", 0, 0.5, 0.1586], ["Bi", "2a", 0, 0, 0.8036], ["As", "2a", 0, 0, 0.5315], ["O", "2a", 0, 0, 0.143]], "relaxed_in": "r²SCAN+rVV10", "before_relaxation": {"source": "a calculated one, made by putting other elements into a structure from the Materials Project or the Crystallography Open Database and relaxing it with the learned potential PET-OMat", "space_group": "I4mm", "cell": {"a": 4.943, "c": 17.501}, "sites": [["Sr", "2a", 0, 0, 0], ["Sr", "2a", 0, 0, 0.3538], ["Sr", "4b", 0, 0.5, 0.1584], ["Bi", "2a", 0, 0, 0.804], ["As", "2a", 0, 0, 0.532], ["O", "2a", 0, 0, 0.1408]]}}, "values": {"formation_energy_eV_per_atom": -1.812, "energy_above_hull_meV_per_atom": 0, "cohesive_energy_eV_per_atom": 4.13, "band_gap_eV": 1.42, "gap_is_direct": false, "least_direct_gap_eV": 1.46, "density_g_per_cm3": 5.23, "volume_Å3_per_atom": 29.47, "magnetic_order": "none", "formation_energy_with_spin_orbit_eV_per_atom": -1.802, "band_gap_with_spin_orbit_eV": 1.03, "least_direct_gap_with_spin_orbit_eV": 1.06, "dimensions_of_bonding": 3, "is_polar": true, "nearest_neighbours_Å": {"Sr–O": 2.46, "Sr–As": 3.11, "Sr–Bi": 3.39}, "neighbours": {"Sr1": "1 O at 2.47 Å, 1 Bi at 3.39 Å and 4 As at 3.50 Å", "Sr2": "1 As at 3.11 Å and 4 Bi at 3.55 Å", "Sr3": "2 O at 2.46 Å (167° apart), 2 As at 3.28 Å, 4 Sr at 3.46 Å and 2 Bi at 3.50 Å", "Bi": "9 Sr (1 at 3.39, 4 at 3.50 and 4 at 3.55 Å)", "As": "9 Sr (1 at 3.11, 4 at 3.28 and 4 at 3.50 Å)", "O": "5 Sr (4 at 2.46 and 1 at 2.47 Å) [OSr₅ square pyramid]"}, "lowest_mixture_of_other_formulas": [{"formula": "Sr4As2O", "space_group": "I4/mmm", "share_of_atoms": 0.5, "formation_energy_eV_per_atom": -1.882, "structure_is_from": "the Materials Project"}, {"formula": "Sr4Bi2O", "space_group": "I4mm", "share_of_atoms": 0.5, "formation_energy_eV_per_atom": -1.739, "structure_is_from": "the Materials Project"}], "energy_above_that_mixture_meV_per_atom": -1}, "notes_on_the_results": {"notes": ["Through its 4 As and 1 O, Sr1 shares faces with 4 Sr, edges with 4 Sr, and corners with 16 Sr (Sr–As–Sr 81 to 162°). Through its 1 As, Sr2 shares corners with 8 Sr (Sr–As–Sr 81 to 132°). Through its 2 As and 2 O, Sr3 shares faces with 2 Sr, edges with 4 Sr, and corners with 10 Sr (Sr–As/O–Sr 96 to 167°). That count leaves out Bi.", "The formation energy is relative to fcc Sr (ferromagnetic in r²SCAN+rVV10, unlike the real metal; the moments lower that metal by about 8 meV per Sr atom), rhombohedral Bi, grey As and O₂ molecules.", "The relaxed crystal is itself among the listed phases, one from OQMD.", "No moments survive from a start with parallel spins.", "The band gap is indirect, from Γ to the zone-boundary point k = (0, 0, 1). The least direct gap lies at the zone-boundary point k = (0, 0, 1). Here k is in the reciprocal axes of the conventional cell."]}, "run_times": {"relaxation_and_ground_state": ["The learned potential PET-MAD, first guess at the structure, which DFT may not use (7 atoms): 9 s on 4 vCPUs (AMD EPYC).", "r²SCAN+rVV10 single point, 3 runs (7 atoms): from 7 s (32 k-points) to 11 s (243 k-points) on 4 vCPUs (AMD EPYC), summing to 29 s.", "r²SCAN+rVV10 relaxation (7 atoms, 75 k-points, 5 steps): 15 s on 4 vCPUs (AMD EPYC).", "r²SCAN+rVV10 single point with band energies, 6 runs (7 atoms, 75 k-points): from 7 s (bands at 6 k-points) to 13 s (bands at 50 k-points) on 4 vCPUs (AMD EPYC), summing to 54 s.", "r²SCAN+rVV10+SOC single point with band energies (7 atoms, 32 k-points, bands at 9 k-points): 18 s on 4 vCPUs (AMD EPYC).", "r²SCAN+rVV10+SOC single point with band energies (7 atoms, 32 k-points, with a search for the band edges over many further k-points): 11 s on 16 vCPUs (AMD EPYC).", "Together these used 11 vCPU-minutes."]}}